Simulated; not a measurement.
{"formula": "Ni", "space_group": "Fm-3m", "property": "lattice thermal conductivity", "of": {"temperature_K": 600}, "method": {"name": "the phonons' Boltzmann equation with three-phonon, four-phonon and isotope scattering but none by electrons or spins, and wave-like tunnelling between branches, on forces from r²SCAN", "program": "The DFT code, phono3py 4.13 and FourPhonon 1.3, with our own scripts for the force constants", "known_error": "In our test on six metals, against the lattice's part in published calculations that have the electrons' scattering, three came within 15% and three were about 2 to 4 times too high, and four carbides and nitrides that we checked for their high values were 4 to 9 times too high."}, "notes": ["The conductivity is a mean over directions, for the perfect lattice as it is at 0 K, whether or not that survives to this temperature.", "The force constants were fitted to the forces in 64 randomly displaced supercells.", "In r²SCAN the crystal has no gap, or one of under 0.1 eV. Heat that electrons carry, which is most of a good metal's, is left out, and so is their scattering of phonons. In our test, InAs, InSb and black phosphorus, whose calculated gaps are under 0.1 eV, came within 13% of their measured conductivities. Cu, TiC and θ-TaN came within 15% of the lattice's part in published calculations that have that scattering, but W was 4 times as high. Al was about 2 to 3.5 times as high as published even without it. TiN, HfN, TaC and NbC, which were checked for their high values, were 4 to 9 times as high as published lattice parts.", "The strongest bonds set the cubic forces' share, which says little of a loosely held atom.", "The carriers' medians are weighted by the heat that each mode carries, and that of the free path needn't be the product of the other two. These medians follow whichever modes still carry the heat, so more scattering can raise them.", "Branches are counted from the lowest at each wavevector.", "The phonons' mesh has 29,791 wavevectors, and a listed mode's share of the heat is that of all its equivalent wavevectors together. The modes nearest Γ also stand for the longer waves that the mesh misses, so their shares, and those of the lowest frequencies, depend on the mesh. The four-phonon rates are sampled at random, so the lifetime and share of a mode that is scattered mostly that way can be far off.", "Tunnelling between branches is in the conductivity, and is left out of the shares of the heat and of the medians. Tunnelling isn't calculated again for any figure in grains, with one isotope or without four-phonon scattering.", "The grains' walls are taken to scatter every phonon.", "The heat capacity and the diffusivity too are the vibrations' alone.", "The supercells' electrons are smeared by 0.2 eV, which weakens any anomaly that comes from the Fermi surface.", "Wavevectors q are in the reciprocal axes of the conventional cell.", "The remaining notes are on the crystal's structure and ground state.", "r²SCAN can give a metal moments that are too large, or that the real one lacks, and can choose the wrong order."], "caution": "The crystal's structure or ground state is in some doubt; see the notes after the results.", "structure": {"cell": {"a": 3.478}, "sites": [["Ni", "4a", 0, 0, 0]], "relaxed_in": "r²SCAN", "starting_structure": "a calculated one from the Open Quantum Materials Database"}, "values": {"conductivity_W_per_m_K": 18, "isotopically_pure_conductivity_W_per_m_K": 19, "conductivity_in_100_nm_grains_W_per_m_K": 15, "lattice_thermal_diffusivity_mm2_per_s": 4.6, "isochoric_heat_capacity_MJ_per_m3_K": 3.85, "heat_carriers": {"median_free_path_nm": 8.8, "median_speed_km_per_s": 2.7, "median_lifetime_ps": 2.6, "percent_of_heat_capacity_that_carries_half_the_heat": 14}, "frequency_below_which_heat_is_carried_cm-1": {"50%": 172, "90%": 233}, "percent_of_heat_by_frequency_cm-1": {"0 to 50": 7, "50 to 100": 9, "100 to 150": 19, "150 to 200": 38, "200 to 250": 22, "250 to 300": 5}, "percent_of_heat_by_branch": {"1": 31, "2": 37, "3": 31}, "modes_that_carry_the_most_heat": [{"branch": 3, "at": "q = (2/31, 0, 0)", "equivalent_wavevectors": 6, "frequency_cm-1": 35, "speed_km_per_s": 5.6, "lifetime_ps": 84, "percent_of_heat": 2.0}, {"branch": 3, "at": "q = (1/31, 1/31, 1/31)", "equivalent_wavevectors": 8, "frequency_cm-1": 35, "speed_km_per_s": 6.5, "lifetime_ps": 22, "percent_of_heat": 1.0}, {"branch": 3, "at": "q = (3/31, 1/31, 1/31)", "equivalent_wavevectors": 24, "frequency_cm-1": 63, "speed_km_per_s": 6.2, "lifetime_ps": 8.9, "percent_of_heat": 0.8}, {"branch": 3, "at": "q = (7/31, 5/31, 3/31)", "equivalent_wavevectors": 48, "frequency_cm-1": 169, "speed_km_per_s": 5.1, "lifetime_ps": 4.9, "percent_of_heat": 0.6}, {"branch": 3, "at": "q = (2/31, 2/31, 0)", "equivalent_wavevectors": 12, "frequency_cm-1": 55, "speed_km_per_s": 6.2, "lifetime_ps": 12, "percent_of_heat": 0.6}, {"branch": 3, "at": "q = (5/31, 3/31, 1/31)", "equivalent_wavevectors": 48, "frequency_cm-1": 112, "speed_km_per_s": 5.8, "lifetime_ps": 3.1, "percent_of_heat": 0.5}, {"branch": 1, "at": "q = (3/31, 1/31, 1/31)", "equivalent_wavevectors": 24, "frequency_cm-1": 33, "speed_km_per_s": 3.7, "lifetime_ps": 15, "percent_of_heat": 0.5}, {"branch": 3, "at": "q = (6/31, 4/31, 2/31)", "equivalent_wavevectors": 48, "frequency_cm-1": 141, "speed_km_per_s": 5.5, "lifetime_ps": 2.7, "percent_of_heat": 0.4}], "heat_capacity_weighted_anharmonic_linewidth_percent_of_frequency": 1.4, "cubic_forces_at_classical_thermal_displacements_percent_of_harmonic": 22, "four_phonon_percent_of_heat_carrying_phonons_scattering": 29, "tunnelling_percent_of_conductivity": 1}, "ground_state": {"method": "r²SCAN", "program": "dft", "energy_above_hull_meV_per_atom": 0, "magnetic_order": "ferromagnetic"}, "notes_on_the_results": {"notes": ["The forces are those of the ferromagnetic state that was calculated, at 0 K. Its spins then have less symmetry than the crystal, so the fit averages the force constants over their domains, and misses the harmonic forces by 1.0%. Heat that the spins carry is left out, and so is their scattering of phonons. That scattering would lower the lattice's part, above all where the spins are disordered.", "The conductivity would be 99% higher without four-phonon scattering, and 20% lower in the relaxation-time approximation. The rise without four-phonon scattering is more than those collisions' share suggests, partly since it rests on modes with little other scattering, which are sampled coarsely.", "Our own correction for the longest sound waves, which phono3py's mesh samples poorly, gives 2% of the conductivity.", "A separate calculation of its harmonic spectrum, by frozen waves, found no imaginary mode at its own wavevectors.", "The remaining notes are on the crystal's structure and ground state.", "The crystal's relaxation began in space group Im-3m with 1 atom in the primitive cell, and didn't keep that symmetry.", "Only estimates put some other structures of this formula higher, so one may still be lower. They rest partly on a stored DFT result in the DFT code's r²SCAN, and partly on a structure that a learned potential relaxed, and DFT didn't."]}, "run_times": {"this_property": ["Drawing of randomly displaced supercells: 1 s on 4 vCPUs (Intel Xeon).", "r²SCAN single point, 68 runs (spin-polarised): from 16 s (16 atoms, 100 k-points) to 3.5 min (32 atoms, 60 k-points) on 16 vCPUs, summing to 71 min.", "phono3py and FourPhonon, phonon Boltzmann transport with three-phonon scattering and randomly sampled four-phonon processes, after a fit of force constants to given forces (1 atom, 29,791 three-phonon q-points): 4.8 min on 16 vCPUs (Intel Xeon).", "Together these used 20 vCPU-hours."]}}